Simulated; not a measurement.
{"formula": "CaAg2O4", "space_group": "I4_1/a", "property": "point defect", "of": {"defect": "Ca on Ag's site"}, "method": {"name": "r²SCAN supercell at one k-point, searched from several starting structures in PBEsol, corrected for its size, and set against HSE06's band edges", "program": "VASP 6.6.1, with our DFT code for the band edges and the permittivity, and pydefect 0.10.1 for the correction"}, "notes": ["Charges from +1 to −1 were calculated, in a supercell of 70 atoms whose images lie 10.1 Å apart. There, at one mean-value k-point, away from Γ, VASP relaxed eight defect structures with PBEsol, and then, with r²SCAN, the best at each charge that the defect held. A relaxation stops, often at its first step in the second functional, once it is predicted to gain under 4 meV more in the first or 8 meV in the second, and that gain is counted. One that runs out of steps may have up to 50 meV left. The size correction (after Kumagai and Oba) uses a static permittivity of 10.5 to 13.5 by axis.", "The remaining notes are on the crystal's structure and ground state.", "In our tests on oxides and fluorides of Cu or Ag that is beyond divalent, the gap in r²SCAN was typically 45 to 65% narrower than HSE06's, which may itself be too wide."], "caution": "Some of these results are doubtful; see the notes after them.", "structure": {"origin_choice": 2, "cell": {"a": 5.939, "c": 10.056}, "sites": [["Ag", "8c", 0, 0, 0], ["Ca", "4b", 0, 0.25, 0.625], ["O", "16f", 0.1488, 0.0456, 0.8233]], "relaxed_in": "r²SCAN", "starting_structure": "a calculated one from the Materials Project"}, "values": {"host_band_gap_eV": 2.48, "stable_charges": null, "transition_levels": [{"charges": "0/-1", "above_valence_band_eV": null, "below_conduction_band_eV": null}], "formation_energy_with_fermi_level_at_valence_band_top_eV": {"0": null, "-1": 3.9}, "formation_energy_with_fermi_level_in_mid_gap_eV": null, "growth_for_these_energies": {"chemical_potentials_from_elements_at_0_K_eV": {"Ca": -6.1, "Ag": -0.04}, "in_equilibrium_with": ["solid CaAgO₂ (structure by analogy)", "solid Ag₃O from the Materials Project"]}, "unpaired_electrons": {"0": 1, "-1": 0}}, "ground_state": {"method": "r²SCAN", "program": "our DFT code", "energy_above_hull_meV_per_atom": 0, "magnetic_order": "none"}, "notes_on_the_results": {"notes": ["Aligned by the mean electrostatic potential, HSE06's valence-band top lies 0.92 eV below r²SCAN's, and its conduction-band bottom 0.26 eV above r²SCAN's, whose gap is 1.30 eV with the supercell's settings. Unless it is said below, a deep level stays put while those edges move, so its depth changes by that edge's shift.", "At a charge of −1, it has 4 O at 2.22 Å, where Ag had 4 O at 2.00 Å. At a charge of 0, with one unpaired electron and 79% of the atoms' spin on four O, it has 4 O at 2.22 Å, where Ag had 4 O at 2.00 Å.", "By these energies the crystal can't form from O₂ at 1000 K and 1 bar (−1.10 eV for O), so the growth that needs the least of that gas is taken, whether or not it is the best.", "The following capture's numbers are only for information, and aren't settled, since the energy of one of its two charges isn't. At a charge of −1 the defect can capture a hole from the valence-band top, which frees 1.40 eV. The energy that the atoms then give to phonons is uncertain, since before they move the captured carrier may lie partly in a band, so it isn't given, and nor is what follows from it. Any error in HSE06's gap passes into these energies.", "This method gives each carrier all of its band edge's move from r²SCAN to HSE06, or none of it, though a carrier may really take a part. Carriers that several atoms near the defect share are given none, which may leave the calculated state too low at a charge of 0. So the energy at a charge of 0 turns on that, and isn't settled. That leaves the list of stable charges and the level (0/−1) unsettled.", "These further numbers aren't settled. A state at a charge of +1 isn't counted, since a carrier is too loosely held for this method to be trusted on its energy. If it is counted, then by r²SCAN's own states, at +1, 0 and −1, (+1/0) lies 0.04 eV above the valence-band top. A carrier in a wide orbital is counted from its band edge there, and moves with it from r²SCAN to HSE06. The energy of so spread a hole depends on the cell. At its one k-point, the perfect crystal's highest filled level lies 0.02 eV below the valence-band top.", "These numbers aren't settled, and are only for information. The charges that came out stable are 0 and −1. With the Fermi level at the valence-band top, the formation energy came out at 2.50 eV at a charge of 0. Counted from the valence-band top, the runs put the level (0/−1) at 1.40 eV. In mid-gap the formation energy came out at 2.50 eV.", "Only the nearest neighbours are listed, so longer bonds may be left out. HSE06 often makes so wide a gap too narrow, by a few tenths of an eV or, in the widest, by over 2 eV, so levels may lie further from one edge or both than is given, and one just inside the true gap may be missed. The edges' error also passes into the formation energies of charged states, and of those with a shallow or localised carrier.", "The remaining notes are on the crystal's structure and ground state.", "Learned potentials relaxed some other structures of this formula and put them higher, and DFT didn't calculate them, so one may still be lower."], "on_the_method": {"known_error": "This sort of defect wasn't checked systematically, but donors' levels deeper than 0.1 eV were 0.4 eV from measured ones on average, and anion vacancies' 0.6 eV; formation energies were 0.5 eV off for Schottky and Frenkel pairs, nearly all in halides, and a like calculation of neutral oxygen vacancies was 0.8 eV off."}}, "run_times": {"this_property": ["Our DFT code, r²SCAN single point (14 atoms, 4×4×4 k-mesh): 6 s on 4 vCPUs (Intel Xeon Platinum 8488C).", "Our DFT code, HSE06 single point with band energies (14 atoms, 5×5×5 k-mesh, bands at 2 k-points): 89 s on 16 vCPUs (Intel Xeon).", "Our DFT code, r²SCAN single point with band energies (14 atoms, 5×5×5 k-mesh, bands at 4 k-points): 15 s on 4 vCPUs (Intel Xeon).", "Our DFT code, r²SCAN DFPT Γ-point phonons, permittivity and Born charges with their ground state (14 atoms, 128 k-points, further k-points of its own for the field's response): 41 s on 16 vCPUs (AMD EPYC).", "pydefect, finite-size charge corrections, 17 runs: 2 to 5 s each on 4 vCPUs (AMD EPYC), summing to 49 s.", "Its runs, timed or not, include those on the perfect crystal, and any on an element, but not those behind its hull of competing phases."]}}